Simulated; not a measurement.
{"formula": "RbKIn2Cl8", "space_group": "I-4", "property": "electric field gradients and quadrupole couplings", "method": {"name": "r²SCAN+rVV10", "program": "dft", "known_error": "In our tests on 74 crystals, 83 quadrupole couplings of various elements lay typically 10% from the measured ones, and within 25% four times in five, though small ones can be far off."}, "notes": ["The gradients are for atoms at rest. Vzz is the tensor's principal value of largest size. A coupling is the size of eQVzz/h, for the isotope's tabulated quadrupole moment Q (Stone, IAEA, INDC(NDS)-0833, 2021). A site's number counts its element's sites in the structure's order.", "Spin–orbit coupling is left out, which can move the gradients at and beside In. In our tests it moved some heavy elements' by next to nothing, and Bi's in Bi₂Se₃ by over half.", "The remaining notes are on the crystal's structure and ground state.", "The gap of a halide in r²SCAN+rVV10 is typically 25 to 35% too narrow, by our tests."], "values": {"sites": {"Rb": {"Vzz_1e21_V_per_m2": -0.104, "asymmetry": 0.0, "isotope": "87Rb", "quadrupole_coupling_size_MHz": 0.336, "highest_NQR_line_MHz": 0.168}, "K": {"Vzz_1e21_V_per_m2": 0.063, "asymmetry": 0.0, "isotope": "39K", "quadrupole_coupling_size_MHz": 0.091, "highest_NQR_line_MHz": 0.046}, "In1": {"Vzz_1e21_V_per_m2": 1.96, "asymmetry": 0.0, "isotope": "115In", "quadrupole_coupling_size_MHz": 36.6, "highest_NQR_line_MHz": 6.11}, "In2": {"Vzz_1e21_V_per_m2": 3.9, "asymmetry": 0.0, "isotope": "115In", "quadrupole_coupling_size_MHz": 72.8, "highest_NQR_line_MHz": 12.1}, "Cl1": {"Vzz_1e21_V_per_m2": 16.7, "asymmetry": 0.03, "Vzz_axis": "towards a neighbouring In", "isotope": "35Cl", "quadrupole_coupling_size_MHz": 33.0, "highest_NQR_line_MHz": 16.5}, "Cl2": {"Vzz_1e21_V_per_m2": 16.6, "asymmetry": 0.08, "Vzz_axis": "towards a neighbouring In", "isotope": "35Cl", "quadrupole_coupling_size_MHz": 32.8, "highest_NQR_line_MHz": 16.4}}}, "structure": {"cell": {"a": 6.912, "c": 15.11}, "sites": [["Rb", "2a", 0, 0, 0], ["K", "2c", 0, 0.5, 0.25], ["In", "2b", 0, 0, 0.5], ["In", "2d", 0, 0.5, 0.75], ["Cl", "8g", 0.1571, 0.24, 0.4123], ["Cl", "8g", 0.1659, 0.7393, 0.8346]], "relaxed_in": "r²SCAN+rVV10", "starting_structure": "a calculated one from the Alexandria database"}, "ground_state": {"method": "r²SCAN+rVV10", "program": "dft", "energy_above_hull_meV_per_atom": 29, "magnetic_order": "none"}, "notes_on_the_results": {"notes": ["By Löwdin's projections, Cl1's p orbital along the axis of Vzz holds 1.66 electrons, and the two across it 1.93 each on average; Cl2's p orbital along the axis of Vzz holds 1.66 electrons, and the two across it 1.93 each on average. These counts move charge from anions to cations, so they compare only between sites with like neighbours, and to about 0.03 electron. In our tests such counts followed large changes of a gradient, but not always those of about 10%."]}, "run_times": {"this_property": ["r²SCAN+rVV10 single point with electric field gradients (12 atoms, 128 k-points): 66 s on 4 vCPUs (Intel Xeon).", "r²SCAN+rVV10 single point (12 atoms, 128 k-points): 67 s on 4 vCPUs (Intel Xeon).", "Together these used 8.9 vCPU-minutes."]}}